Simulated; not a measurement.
{"formula": "YPt2B", "space_group": "P6_222", "property": "phonon spectrum", "method": {"name": "harmonic phonons by finite displacements in r²SCAN", "program": "The DFT code for the forces and phonopy 4.13 for the interpolation, with our own scripts for the force constants and sums", "known_error": "In our tests on crystals that r²SCAN makes metals without moments, the entropy at 298 K was typically 2% from the measured one and at worst 13% too low (13 crystals), the highest optical frequency at Γ, without any longitudinal shift, typically 4% and at worst 14% (14), and the zone's boundary wasn't tested."}, "notes": ["The force constants are from frozen waves at 4 distinct wavevectors, on a superlattice that is at least 10 Å across.", "The electrons are smeared by 0.15 eV, which weakens any anomaly that comes from the Fermi surface.", "The sums over the modes are given whether or not the crystal survives to each temperature, and leave out anharmonicity, thermal expansion and the electrons' part.", "The k-points can move a metal's low modes far: in our tests a denser mesh raised one by half in one metal, and made a large imaginary one real in another.", "An instability that the Fermi surface causes between the calculated wavevectors could be missed, as could a weak one to a uniform strain.", "The Debye temperature is that of a Debye spectrum with the same mean frequency, and can lie far from the usual one, which rests on the sound waves.", "The dispersion's lines are in the reciprocal axes of the conventional cell, and run from Γ up to the wave that doubles the primitive cell. A point with * is interpolated, which is least sure for the lowest branches, and can make a real mode imaginary.", "The values leave out spin–orbit coupling."], "caution": "Some of these results are doubtful; see the notes after them.", "structure": {"cell": {"a": 5.322, "c": 7.963}, "sites": [["Y", "3c", 0.5, 0, 0], ["Pt", "6i", 0.1525, 0.305, 0], ["B", "3d", 0.5, 0, 0.5]], "relaxed_in": "r²SCAN", "starting_structure": "a calculated one from the Materials Project"}, "values": {"has_imaginary_modes": false, "highest_frequency_cm-1": 698, "optical_frequencies_at_gamma_cm-1": [52, 52, 56, 81, 93, 93, 103, 110, 110, 111, 119, 119, 123, 142, 142, 142, 149, 149, 152, 156, 164, 164, 166, 166, 382, 382, 411, 580, 629, 629, 637, 675, 675], "frequencies_at_zone_boundary_cm-1": {"A": [28, 35, 43, 43, 73, 73, 75, 75, 90, 101, 101, 104, 111, 124, 124, 137, 141, 141, 147, 147, 149, 149, 150, 160, 160, 163, 179, 369, 402, 402, 605, 605, 648, 648, 650, 698], "M": [56, 64, 67, 68, 72, 74, 80, 84, 88, 88, 93, 106, 113, 117, 125, 127, 128, 132, 141, 141, 153, 158, 170, 171, 171, 183, 183, 381, 381, 395, 589, 603, 623, 658, 671, 692], "L": [60, 62, 68, 71, 71, 78, 81, 86, 86, 87, 98, 101, 111, 119, 122, 127, 132, 137, 143, 145, 147, 158, 166, 170, 173, 183, 185, 380, 387, 395, 596, 605, 612, 657, 673, 688]}, "dispersion_cm-1": {"(ζ, 0, 0)": {"ζ = 0": [0, 0, 0, 52, 52, 56, 81, 93, 93, 103, 110, 110, 111, 119, 119, 123, 142, 142, 142, 149, 149, 152, 156, 164, 164, 166, 166, 382, 382, 411, 580, 629, 629, 637, 675, 675], "ζ = 1/4*": [33, 37, 59, 68, 70, 74, 77, 81, 87, 89, 98, 105, 116, 119, 124, 126, 135, 137, 141, 146, 150, 157, 159, 166, 171, 174, 176, 381, 381, 404, 583, 615, 626, 649, 674, 684], "ζ = 1/2": [56, 64, 67, 68, 72, 74, 80, 84, 88, 88, 93, 106, 113, 117, 125, 127, 128, 132, 141, 141, 153, 158, 170, 171, 171, 183, 183, 381, 381, 395, 589, 603, 623, 658, 671, 692]}, "(ζ, ζ, 0)": {"ζ = 0": [0, 0, 0, 52, 52, 56, 81, 93, 93, 103, 110, 110, 111, 119, 119, 123, 142, 142, 142, 149, 149, 152, 156, 164, 164, 166, 166, 382, 382, 411, 580, 629, 629, 637, 675, 675], "ζ = 1/3*": [60, 67, 67, 70, 75, 75, 84, 84, 86, 90, 90, 108, 108, 119, 119, 128, 128, 133, 137, 137, 165, 166, 167, 167, 174, 174, 191, 380, 387, 387, 596, 596, 621, 665, 665, 694], "ζ = 1/2": [56, 64, 67, 68, 72, 74, 80, 84, 88, 88, 93, 106, 113, 117, 125, 127, 128, 132, 141, 141, 153, 158, 170, 171, 171, 183, 183, 381, 381, 395, 589, 603, 623, 658, 671, 692]}, "(0, 0, ζ)": {"ζ = 0": [0, 0, 0, 52, 52, 56, 81, 93, 93, 103, 110, 110, 111, 119, 119, 123, 142, 142, 142, 149, 149, 152, 156, 164, 164, 166, 166, 382, 382, 411, 580, 629, 629, 637, 675, 675], "ζ = 1/4*": [18, 21, 42, 43, 54, 64, 86, 89, 90, 92, 105, 112, 114, 119, 123, 131, 139, 142, 145, 146, 150, 152, 156, 157, 163, 163, 175, 373, 393, 408, 588, 617, 640, 642, 660, 691], "ζ = 1/2": [28, 35, 43, 43, 73, 73, 75, 75, 90, 101, 101, 104, 111, 124, 124, 137, 141, 141, 147, 147, 149, 149, 150, 160, 160, 163, 179, 369, 402, 402, 605, 605, 648, 648, 650, 698]}}, "density_of_states": {"bin_width_cm-1": 40, "percent_of_modes": [1, 17, 20, 23, 14, 0, 0, 0, 0, 7, 1, 0, 0, 0, 3, 6, 6, 3]}, "mean_frequency_cm-1": 226, "mean_frequency_by_element_cm-1": {"Y": 148, "Pt": 105, "B": 543}, "debye_temperature_of_the_mean_frequency_K": 433, "widest_gap_cm-1": 178, "branch_groups": [{"branches": 27, "range_cm-1": [0, 191], "kinetic_energy_percent": {"Pt": 66, "Y": 33}}, {"branches": 3, "range_cm-1": [369, 411], "kinetic_energy_percent": {"B": 97}}, {"branches": 6, "range_cm-1": [580, 698], "kinetic_energy_percent": {"B": 97}}], "zero_point_energy_meV_per_atom": 41.9, "vibrational_free_energy_meV_per_atom": {"50 K": 41, "100 K": 37, "200 K": 17, "298 K": -13, "600 K": -144, "1000 K": -376}, "vibrational_entropy_J_per_K_mol_atoms": {"50 K": 4.5, "100 K": 12.8, "200 K": 24.9, "298 K": 33.1, "600 K": 49.2, "1000 K": 61.6}, "isochoric_heat_capacity_J_per_K_mol_atoms": {"50 K": 8.5, "100 K": 15.0, "200 K": 19.6, "298 K": 21.7, "600 K": 23.9, "1000 K": 24.6}, "isochoric_specific_heat_at_298_K_J_per_g_K": 0.177, "mean_on_site_force_constant_N_per_m": {"Y": 122, "Pt": 172, "B": 201}, "rms_displacement_along_one_axis_at_298_K_Å": {"Y": 0.076, "Pt": 0.077, "B": 0.084}, "rms_displacement_along_one_axis_at_0_K_Å": {"Y": 0.037, "Pt": 0.031, "B": 0.058}, "rms_displacement_by_axis_at_298_K_Å": {"Y": {"c": 0.077, "perpendicular to c": 0.075}, "Pt": {"c": 0.077, "perpendicular to c": 0.078}, "B": {"c": 0.084, "perpendicular to c": 0.084}}}, "ground_state": {"method": "r²SCAN", "program": "dft", "energy_above_hull_meV_per_atom": 0, "magnetic_order": "none"}, "notes_on_the_results": {"notes": ["The zone's boundary is listed only where a wave doubles the cell. The softest mode there has 82% of its kinetic energy on Pt and 16% on Y, and moves the atoms mostly perpendicular to c.", "It's calculated as a metal, without LO–TO splitting, so if the real crystal has a gap, the top of each band of modes may be too low."]}, "run_times": {"this_property": ["r²SCAN single point (12 atoms, 384 k-points): 18 s on 4 vCPUs (AMD EPYC).", "r²SCAN single point, 33 runs: from 15 s (12 atoms, 384 k-points) to 1.9 min (24 atoms, 192 k-points) on 16 vCPUs, summing to 24 min.", "phonopy, phonon spectrum and thermal properties from given force constants (12 atoms): 2 s on 4 vCPUs (AMD EPYC).", "phonopy, phonon density of states from given force constants (12 atoms): 2 s on 4 vCPUs (AMD EPYC).", "phonopy, phonon dispersion from given force constants (12 atoms): 2 s on 4 vCPUs (AMD EPYC).", "Together these used 6.5 vCPU-hours."]}}